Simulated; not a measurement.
{"formula": "Ra2MnPuO6", "space_group": "Fm-3m", "property": "orbital make-up of the electronic states", "method": {"name": "r²SCAN+U (U = 1.7 eV on Mn and 1 eV on Pu), with Löwdin's projections of the states", "program": "dft", "known_error": "We haven't tested it with a U on an f shell, and without a U another choice of orbitals often changes a share by 10 to 60% of itself, and typically moves a centre by 0.1 eV, or by 0.3 for an early metal's d and 0.7 for a metal's p."}, "notes": ["The DFT code projects the states on free atoms' orbitals, made orthogonal by Löwdin's method, and our own script averages over energy, so counts and shares are approximate.", "A shell's centre is the mean energy of the middle 80% of its filled states, over all its element's atoms, and its marks are the means around their 10% and 90% points. Its count includes its share of the bonds, so a formally empty shell has one too.", "What a shell has below the lowest energy that is counted, as in the 2s bands of N, O and F, is left out, so its count can be short.", "Energies are from the valence-band top, and states are counted down to −12 eV. A shell may have gaps between its marks, so its centre is a mean and needn't be a level. Weight in a distant band can pull a mark far out, and the centre too.", "The U lowers the filled states of the shell that it acts on and raises the empty ones, so these figures depend on its size.", "In reality the 5f states of Pu are much changed by spin–orbit coupling and by correlation, which are left out, so their figures are only a rough guide.", "The shares of the highest filled and the lowest empty state are means over any states that are degenerate with them. Those within 0.3 eV can differ, since a flatter band nearby can outweigh that state.", "The rest of the states lies in shells that aren't named, such as most elements' outer s, or in no orbital, as between the atoms. Most metals' empty p shells aren't projected on, so their neighbours' counts and shares take in part of that weight.", "The empty d shell of Ra is projected on for the shares, and not for the counts.", "The d shells of Ra and Pu are wide enough to take in part of the neighbours' states, so their weight in the filled states can be too high.", "The remaining notes are on the crystal's structure and ground state.", "Nearly all the compounds of Ra from which the hull is built are copies of like elements' compounds, so a missing competing phase is likelier than usual.", "In our tests on oxides, the gap in r²SCAN with a U missed measured ones by 0.5 eV on average, and was about as often too wide as too narrow.", "With spin–orbit coupling a gap in r²SCAN+U is usually too narrow, so it needn't be nearer the real one than the gap without.", "r²SCAN+U can choose the wrong magnetic order, or give one to a crystal that really has none."], "caution": "The crystal's structure or ground state is in some doubt; see the notes after the results.", "structure": {"cell": {"a": 8.38}, "sites": [["Ra", "8c", 0.25, 0.25, 0.25], ["Mn", "4a", 0, 0, 0], ["Pu", "4b", 0.5, 0.5, 0.5], ["O", "24e", 0.2344, 0, 0]], "relaxed_in": "r²SCAN+U (U = 1.7 eV on Mn and 1 eV on Pu)", "starting_structure": "a guess, made by putting other elements into another crystal's structure, with its cell estimated from like compounds, by learned potentials and a fit to DFT's volumes"}, "values": {"filled_shells": {"Mn 3d": {"electrons_per_atom": 4.8, "centre_eV": -4.29, "lower_mark_eV": -5.2, "upper_mark_eV": -1.6}, "Pu 6d": {"electrons_per_atom": 1.7, "centre_eV": -3.82, "lower_mark_eV": -9.2, "upper_mark_eV": -2.1}, "Pu 5f": {"electrons_per_atom": 4.8, "centre_eV": -1.73, "lower_mark_eV": -3.5, "upper_mark_eV": -0.4}, "O 2p": {"electrons_per_atom": 5.0, "centre_eV": -2.59, "lower_mark_eV": -4.7, "upper_mark_eV": -1.1}}, "shares_within_0.3_eV_of_the_valence_band_top_percent": {"Pu 5f": 50, "O 2p": 42, "Mn 3d": 3, "Ra 6d": 1, "Pu 6d": 1, "the rest": 4}, "shares_within_0.3_eV_of_the_conduction_band_bottom_percent": {"Pu 5f": 44, "Mn 3d": 28, "O 2p": 20, "Pu 6d": 2, "Ra 6d": 1, "the rest": 5}, "shares_of_the_highest_filled_state_percent": {"Pu 5f": 50, "O 2p": 46, "Ra 6d": 1, "the rest": 3}, "shares_of_the_lowest_empty_state_percent": {"Mn 3d": 55, "O 2p": 29, "Pu 6d": 7, "the rest": 9}}, "ground_state": {"method": "r²SCAN+U", "program": "dft", "energy_above_hull_meV_per_atom": 51, "magnetic_order": "antiferromagnetic", "kind_of_order_is_decided_in_this_method": false}, "notes_on_the_results": {"notes": ["The remaining notes are on the crystal's structure and ground state.", "The ground state's moments on plutonium are the spins alone, without the orbital moments that spin–orbit coupling brings. The real moments on plutonium, and their order, may be quite different, or they may vanish.", "The magnetic order is undecided, since the states that were compared may fill their orbitals differently.", "An order of the f orbitals shifts atoms by up to 0.02 Å, which is averaged out in the structure that is given.", "The electrons with a U may settle in several states, and this is the lowest that a search found in this cell."]}, "run_times": {"this_property": ["r²SCAN+U single point with density of states, 2 runs (20 atoms, 75 k-points, 700-point k-mesh for the density of states, spin-polarised): 2.2 to 3.6 min each on 16 vCPUs (Intel Xeon).", "Of these, the runs added for the analysis of the shells (methods run: r²SCAN+U) used 35 vCPU-minutes.", "Of these, the runs added for the analysis of the band edges (methods run: r²SCAN+U) used 58 vCPU-minutes.", "A calculation may also rest on runs that weren't added for it."]}}